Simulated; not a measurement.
{"formula": "Sr4Bi2O9", "space_group": "P2_1/c", "property": "point defect", "of": {"defect": "interstitial H"}, "method": {"name": "r²SCAN supercell at one k-point, searched from several starting structures in PBEsol, corrected for its size, and set against HSE06's band edges", "program": "VASP 6.6.1, with our DFT code for the band edges and the permittivity, and pydefect 0.10.1 for the correction"}, "notes": ["Charges from +1 to −1 were calculated, in a supercell of 120 atoms whose images lie 10.4 Å apart. There, at one mean-value k-point, away from Γ, VASP relaxed eleven defect structures with PBEsol, and then, with r²SCAN, the best at each charge that the defect held. A relaxation stops, often at its first step in the second functional, once it is predicted to gain under 4 meV more in the first or 8 meV in the second, and that gain is counted. One that runs out of steps may have up to 50 meV left. The size correction (after Kumagai and Oba) uses a static permittivity of 16 to 25 by axis.", "Only its likeliest places were calculated, so a lower one may have been missed. Only the nearest neighbours are listed, so longer bonds may be left out.", "The remaining notes are on the crystal's structure and ground state.", "The gap in r²SCAN is typically 20 to 30% too narrow, by our tests."], "caution": "Some of these results are doubtful; see the notes after them.", "values": {"host_band_gap_eV": 2.36, "stable_charges": [1, -1], "further_charges_may_be_stable": true, "transition_levels": [{"charges": "+1/-1", "above_valence_band_eV": 1.99, "below_conduction_band_eV": 0.37}], "formation_energy_with_fermi_level_at_valence_band_top_eV": {"+1": -1.42, "-1": 2.57}, "formation_energy_with_fermi_level_in_mid_gap_eV": -0.24, "growth_for_these_energies": {"chemical_potentials_from_elements_at_0_K_eV": {"H": -1.45}, "in_equilibrium_with": ["solid Sr₆Bi₂O₁₁ (structure by analogy)", "solid Sr₂Bi₂O₅ from the Materials Project", "solid Sr(OH)₂ from the Materials Project"]}}, "structure": {"cell": {"a": 8.45, "b": 6.124, "c": 19.716, "beta": 114.96}, "sites": [["Sr", "4e", 0.0718, 0.0525, 0.8293], ["Sr", "4e", 0.1592, 0.001, 0.6673], ["Sr", "4e", 0.2499, 0.5528, 0.0097], ["Sr", "4e", 0.4177, 0.0477, 0.1667], ["Bi", "2a", 0, 0, 0], ["Bi", "2b", 0.5, 0, 0], ["Bi", "4e", 0.3303, 0.5069, 0.8376], ["O", "4e", 0.0912, 0.2107, 0.5548], ["O", "4e", 0.143, 0.6637, 0.5986], ["O", "4e", 0.1518, 0.0513, 0.3792], ["O", "4e", 0.194, 0.1896, 0.2462], ["O", "4e", 0.2166, 0.7133, 0.2788], ["O", "4e", 0.2256, 0.5388, 0.4666], ["O", "4e", 0.4623, 0.0336, 0.6907], ["O", "4e", 0.4697, 0.2046, 0.9065], ["O", "4e", 0.4967, 0.7176, 0.9353]], "relaxed_in": "r²SCAN", "starting_structure": "a guess, made by putting other elements into another crystal's structure, and relaxing or resizing it with learned potentials"}, "ground_state": {"method": "r²SCAN", "program": "our DFT code", "energy_above_hull_meV_per_atom": 0, "magnetic_order": "none"}, "notes_on_the_results": {"notes": ["Aligned by the mean electrostatic potential, HSE06's valence-band top lies 0.78 eV below r²SCAN's, and its conduction-band bottom 0.15 eV above r²SCAN's, whose gap is 1.43 eV with the supercell's settings. These values leave out spin–orbit coupling, which widens the ground state's gap by 0.03 eV. Unless it is said below, a deep level stays put while those edges move, so its depth changes by that edge's shift.", "The level (+1/−1) is where those two charges cross, but the charge 0 may be stable between them, since the search for a trapped electron found only one that has at most a quarter of its orbital on any one atom, and whose depth this method can't give. Such a carrier can still be a small polaron that one atom shares with its neighbours. By r²SCAN or r²SCAN+rVV10, with the self-interaction taken out, most that we examined had over two thirds of their orbital on seven atoms. The charge of −1 may not be stable at all, since the state at a charge of 0 may lie lower.", "At a charge of +1, it has 1 O at 1.03 Å. At a charge of −1, it has 1 O at 0.99 Å.", "By these energies the crystal can't form from O₂ at 1000 K and 1 bar (−1.10 eV for O), so the growth that needs the least of that gas is taken, whether or not it is the best. From H₂ gas at 1000 K and 1 bar, whatever else that would form, H⁺ costs −2.16 eV with the Fermi level at the valence-band top.", "These further numbers aren't settled. A state at a charge of 0 isn't counted, since a carrier might trap itself more deeply. If it is counted, then by r²SCAN's own states, at +1, 0 and −1, the metastable (+1/0) lies 0.26 eV below the conduction-band bottom. A carrier in a wide orbital is counted from its band edge there, and moves with it from r²SCAN to HSE06. The energy of an electron in a wide orbital depends on the cell. At its one k-point, the perfect crystal's lowest empty level lies 0.06 eV above the conduction-band bottom. At a charge of 0 the search for a trapped electron found one that is bound by 0.63 eV, but only 17% of it lies on its leading atom. The distortion that traps the electron costs 0.65 eV, so that its light would peak at 1.08 eV.", "H is bonded at −1 as it is at +1, so it isn't a hydride there, and the two electrons are on the host.", "Steam and hydrogen's other gaseous compounds are counted only as solids at 0 K, so in a crystal that hydrogen reduces easily the true formation energy is higher. With the Fermi level less than 1.42 eV above the valence-band top its energy is below zero, so it would form until it had pushed the Fermi level back."], "on_the_method": {"known_error": "This sort of defect wasn't checked systematically, but donors' levels deeper than 0.1 eV were 0.4 eV from measured ones on average, and anion vacancies' 0.6 eV; formation energies were 0.5 eV off for Schottky and Frenkel pairs, nearly all in halides, and a like calculation of neutral oxygen vacancies was 0.8 eV off."}}, "run_times": {"this_property": ["Our DFT code, r²SCAN single point (60 atoms, 12 k-points): 12 s on 16 vCPUs (Intel Xeon).", "Our DFT code, HSE06 single point with band energies (60 atoms, 8 k-points, bands at 3 k-points): 4.8 min on 32 vCPUs (Intel Xeon).", "Our DFT code, r²SCAN single point with band energies (60 atoms, 30 k-points, bands at 4 k-points): 33 s on 16 vCPUs (Intel Xeon).", "Our DFT code, r²SCAN DFPT Γ-point phonons, permittivity and Born charges with their ground state (60 atoms, 24 k-points, further k-points of its own for the field's response): 22 min on 16 vCPUs (Intel Xeon).", "pydefect, finite-size charge corrections, 17 runs: 2 to 4 s each on 4 vCPUs, summing to 50 s.", "Its runs, timed or not, include those on the perfect crystal, and any on an element, but not those behind its hull of competing phases."]}}